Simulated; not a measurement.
{"formula": "W5O11(PO4)2", "space_group": "P2_1", "property": "Bader charges", "method": {"name": "r²SCAN+U (U = 3 eV on W), with Bader's analysis of the density", "program": "our DFT code", "known_error": "In our tests on over 100 crystals, our DFT code's and VASP's mean charges of an element differed by 0.01 e in the median, and by about 0.3 e at most, in perchlorates, where our DFT code's match a calculation with all the electrons."}, "notes": ["Sites are numbered by element in the order of the structure's list, and are given only where an element's atoms differ by 0.05 e or more.", "A Bader charge is not an oxidation state: in a salt it's usually smaller, and in an alloy it also counts how the atoms share the space.", "Our own script averages the atoms' charges, and gives any maximum of the density on a bond between two like atoms of a non-metal or metalloid to those atoms.", "Electrons between the atoms, as in an electride, count as an atom's unless the density has a maximum there.", "The values leave out spin–orbit coupling.", "The remaining notes are on the crystal's structure and ground state.", "The magnetic orders were compared without spin–orbit coupling, which is strong on W, and can change which is lowest.", "r²SCAN+U can choose the wrong magnetic order, or give one to a crystal that really has none.", "A U can give moments to a compound with one d electron that really has none, as it does the metal SrVO₃, and VO₂, whose ions really pair."], "caution": "The crystal's structure or ground state is in some doubt; see the notes after the results.", "values": {"mean_charges_e": {"W": 3.19, "P": 3.93, "O": -1.25}, "charges_of_unlike_sites_e": {"W1": 3.2, "W2": 3.23, "W3": 3.14, "W4": 3.1, "W5": 3.28, "O1": -1.47, "O2": -1.48, "O3": -1.1, "O4": -1.47, "O5": -1.1, "O6": -1.1, "O7": -1.1, "O8": -1.09, "O9": -1.09, "O10": -1.45, "O11": -1.09, "O12": -1.09, "O13": -1.46, "O14": -1.48, "O15": -1.48, "O16": -1.46, "O17": -1.09, "O18": -1.1, "O19": -1.1}, "mean_basin_volumes_Å3": {"W": 8.9, "P": 2.7, "O": 15.3}}, "structure": {"cell": {"a": 6.596, "b": 5.308, "c": 20.656, "beta": 96.08}, "sites": [["W", "2a", 0.0277, 0, 0.1112], ["W", "2a", 0.0397, 0.4858, 0.6084], ["W", "2a", 0.3222, 0.9972, 0.9647], ["W", "2a", 0.3505, 0.9841, 0.5376], ["W", "2a", 0.3888, 0.497, 0.1834], ["P", "2a", 0.2477, 0.4752, 0.3407], ["P", "2a", 0.2891, 0.5072, 0.765], ["O", "2a", 0.1129, 0.4986, 0.8077], ["O", "2a", 0.1123, 0.6901, 0.3595], ["O", "2a", 0.1227, 0.7766, 0.9194], ["O", "2a", 0.1477, 0.2189, 0.3489], ["O", "2a", 0.1468, 0.9872, 0.4652], ["O", "2a", 0.1624, 0.2766, 0.9277], ["O", "2a", 0.1774, 0.9989, 0.0399], ["O", "2a", 0.1794, 0.7585, 0.5827], ["O", "2a", 0.1951, 0.7202, 0.15], ["O", "2a", 0.2022, 0.4758, 0.6939], ["O", "2a", 0.2126, 0.2641, 0.5745], ["O", "2a", 0.2323, 0.2246, 0.1584], ["O", "2a", 0.2817, 0.5072, 0.2693], ["O", "2a", 0.3967, 0.7621, 0.772], ["O", "2a", 0.4367, 0.2908, 0.7823], ["O", "2a", 0.4533, 0.4846, 0.3824], ["O", "2a", 0.47, 0.9953, 0.8873], ["O", "2a", 0.4792, 0.719, 0.9959], ["O", "2a", 0.4834, 0.7081, 0.5038]], "relaxed_in": "r²SCAN+U (U = 3 eV on W)", "starting_structure": "a measured one from the Crystallography Open Database"}, "ground_state": {"method": "r²SCAN+U", "program": "our DFT code", "energy_above_hull_meV_per_atom": 0, "magnetic_order": "ferrimagnetic", "kind_of_order_is_decided_in_this_method": false}, "notes_on_the_results": {"notes": ["The basins leave out 5% of the cell, where the density is under 0.001 electrons per bohr³.", "The remaining notes are on the crystal's structure and ground state.", "The magnetic order is undecided, since the lowest states are too close to rank with confidence.", "The ground state's Fermi level lies about 1.0 eV above a gap of about 1.3 eV, with 4 electrons between them for every 52 atoms.", "The crystal comes out as a metal with its U, which suits insulators: a U favours moments, and an order of charges or orbitals that would open a gap can be missed."]}, "run_times": {"this_property": ["Our DFT code, r²SCAN+U single point with Bader charges (52 atoms, 120 k-points, spin-polarised): 4.1 min on 16 vCPUs (AMD EPYC)."]}}